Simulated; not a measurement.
{"formula": "NaV2O5", "space_group": "Pmmn", "property": "the electronic and static permittivities, Born charges and optical vibrations at Γ", "method": {"name": "the dielectric response, starting from the crystal as relaxed in r²SCAN+D3", "program": "our DFT code", "run_in": "r²SCAN+D3, with PBEsol+U's ε∞", "by_quantity": ["birefringence: PBEsol+U, on the structure from r²SCAN+D3, of the electrons alone, at long wavelengths; in size", "electronic permittivity: PBEsol+U, on the structure from r²SCAN+D3", "refractive index: PBEsol+U, on the structure from r²SCAN+D3, of the electrons alone, at long wavelengths"], "in_general": "Perturbation theory gives the electronic permittivity and, except in most magnets, the Born charges. Where it can't take the ground state's functional, another stands in. Harmonic vibrations give the ions' part. Against measurements, r²SCAN's electronic permittivity was typically 5% off (HSE06's 2%), at worst 31% high or 66% low, and the top frequency 3%. Across 120 crystals, r²SCAN's static permittivity was typically 4% off below 20, and 21% above. Our DFT code gives the electrons' response and force constants. A repeat uses VASP. Our own scripts take slopes where runs give only forces or Berry phases, impose symmetry and sum rules, find the modes, and apply Gonze and Lee's formulas."}, "caution": "Some of these results are doubtful; see the notes after them.", "structure": {"origin_choice": 2, "cell": {"a": 3.587, "b": 11.219, "c": 4.677}, "sites": [["Na", "2a", 0.25, 0.25, 0.1429], ["V", "4e", 0.25, 0.598, 0.3859], ["O", "2b", 0.25, 0.75, 0.5105], ["O", "4e", 0.25, 0.0727, 0.4906], ["O", "4e", 0.25, 0.6138, 0.044]], "relaxed_in": "r²SCAN+D3", "starting_structure": "a measured one from the Crystallography Open Database"}, "values": {"electronic_permittivity": "8.55 (in PBEsol+U, on the structure from r²SCAN+D3)", "static_permittivity": 13.4, "refractive_index": "2.925 (in PBEsol+U, on the structure from r²SCAN+D3)", "birefringence": "2.15 (in PBEsol+U, on the structure from r²SCAN+D3)", "lowest_optical_vibration_at_Γ_in_cm⁻¹": "97 (in r²SCAN+D3)", "highest_vibration_at_Γ_without_the_longitudinal_shift_in_cm⁻¹": "1006 (in r²SCAN+D3)", "highest_vibration_at_Γ_with_the_longitudinal_shift_in_cm⁻¹": 1060}, "notes_on_the_results": {"notes": ["Our DFT code calculated the vibrations at Γ and the Born charges in r²SCAN+D3, from the forces and the Berry phases with atoms moved, for the relaxed crystal, in its magnetic order and averaged over that order's domains. Perturbation theory here doesn't take that functional with spin, so the electronic permittivity is PBEsol+U's, on the same structure. HSE06 gave no electronic permittivity. The response to a field didn't converge with the k-points of our usual mesh, and no finer one was run. So PBEsol stood in, with a U of 2.4 eV on V. In our tests PBEsol+U's value was 8 to 34% above HSE06's in seven magnets, so it doesn't compare well with another crystal's in HSE06.", "Electronic permittivity ε∞, with the ions held: 5.13 along a, 16.75 along b and 3.78 along c, with a mean of 8.55. Well below the gap and above the vibrations, the mean gives a refractive index of 2.925, and the birefringence is 2.150.", "Born charges in e, as means over directions: Na +1.02 (principal values +0.62, +1.08 and +1.35), V +3.29 (principal values +1.77, +3.68 and +4.41), O1 +0.29 (principal values −1.07, −0.88 and +2.83), O2 −2.75 (principal values −3.93, −3.81 and −0.50), O3 −1.19 (principal values −2.54, −0.69 and −0.35).", "Static permittivity, with the ions free and the cell held: 10.2 along a, 23.4 along b and 6.45 along c, with a mean of 13.4. Of the 4.81 that the ions add to the mean, 1.32 comes from the vibration at 581 cm⁻¹ (kinetic energy 76% O and 24% V), 1.05 from that at 518 cm⁻¹ (70% O and 30% V) and 0.62 from that at 542 cm⁻¹ (100% O). The lowest vibration that adds 0.1 or more is at 150 cm⁻¹ (87% Na), and adds 0.11. The polar vibrations' mean frequency, weighted by what each adds and taken over inverse squares, is 336 cm⁻¹.", "Optical vibrations at Γ, without the longitudinal shift, run from 97 to 1006 cm⁻¹, and number 45. The lowest one's kinetic energy is 40% V, 38% O and 22% Na, and the highest one's 75% O and 25% V. With the field that a long polar wave brings, the highest frequency in any direction is 1060 cm⁻¹.", "For comparison, the crystal was relaxed again and calculated wholly in PBEsol, with a U of 2.4 eV on V, without dispersion forces. Its volume there is 4.3% larger. That gives a mean electronic permittivity of 8.29 and no firm static one, with the lowest vibration at 325i cm⁻¹."], "on_the_method": {"caveats": ["Our DFT code calculated the vibrations at Γ and the Born charges in r²SCAN+D3, from the forces and the Berry phases with atoms moved, for the relaxed crystal, in its magnetic order and averaged over that order's domains. Perturbation theory here doesn't take that functional with spin, so the electronic permittivity is PBEsol+U's, on the same structure. HSE06 gave no electronic permittivity. The response to a field didn't converge with the k-points of our usual mesh, and no finer one was run. So PBEsol stood in, with a U of 2.4 eV on V. In our tests PBEsol+U's value was 8 to 34% above HSE06's in seven magnets, so it doesn't compare well with another crystal's in HSE06."]}}, "run_times": {"this_calculation": ["Our DFT code, r²SCAN+D3 finite-difference Γ-point phonons with their ground state (32 atoms, 72 k-points, spin-polarised): 59 min on 16 vCPUs (AMD EPYC).", "Our DFT code, r²SCAN+D3 single point with Berry-phase polarisation, 53 runs (32 atoms, 196 k-points, spin-polarised): 3.9 to 16 min each on 16 vCPUs, summing to 7.5 h.", "Our DFT code, HSE06 single point (32 atoms, 20 k-points, spin-polarised): 9.1 min on 16 vCPUs (Intel Xeon).", "Our DFT code, HSE06 DFPT permittivity and Born charges with their ground state (32 atoms, 20 k-points, spin-polarised): 68 min on 32 vCPUs (AMD EPYC).", "Our DFT code, PBEsol+U single point (32 atoms, 24 k-points, spin-polarised): 39 s on 4 vCPUs (AMD EPYC).", "Our DFT code, PBEsol+U single point, 3 runs (32 atoms, spin-polarised): from 42 s to 57 s (both of those: 96 k-points) on 16 vCPUs (Intel Xeon), summing to 2.5 min.", "Our DFT code, PBEsol+U single point with band energies, 4 runs (32 atoms, spin-polarised): from 40 s (108 k-points, bands at 63 k-points) to 1.9 min (96 k-points, bands at 126 k-points) on 16 vCPUs, summing to 4.6 min.", "Our DFT code, PBEsol+U DFPT permittivity and Born charges with their ground state (32 atoms, 72 k-points, 576-point k-mesh for the field's response in a reduced basis, spin-polarised): 11 min on 32 vCPUs (Intel Xeon).", "Our DFT code, PBEsol+U relaxation (32 atoms, 48 k-points, spin-polarised, 7 steps): 2.1 min on 16 vCPUs (Intel Xeon).", "Our DFT code, PBEsol+U DFPT Γ-point phonons, permittivity and Born charges with their ground state (32 atoms, 60 k-points, 576-point k-mesh for the field's response in a reduced basis, spin-polarised): 32 min on 32 vCPUs (AMD EPYC).", "Together these used 201 vCPU-hours."]}}